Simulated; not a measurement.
{"formula": "FrGdPo2", "space_group": "R-3m", "property": "electric field gradients and quadrupole couplings", "method": {"name": "r²SCAN+rVV10", "program": "dft", "known_error": "In our tests on 74 crystals, none a known magnet or with a U, 83 quadrupole couplings lay typically 10% from the measured ones, but small ones can be far off, and in four salts with nearly degenerate d orbitals Fe's Mössbauer splittings were mostly 1.6 to 3 times too large."}, "notes": ["The gradients are for atoms at rest. Vzz is the tensor's principal value of largest size. A coupling is the size of eQVzz/h, for the isotope's tabulated quadrupole moment Q (Stone, IAEA, INDC(NDS)-0833, 2021).", "Spin–orbit coupling is left out, which can move the gradients at and beside Gd and Po. In our tests it moved some heavy elements' by next to nothing, and Bi's in Bi₂Se₃ by over half.", "The gradient at Gd is less sure than the known error says: in our tests on three metals, Gd's was 0.4 to 1.6 times the measured one.", "We haven't compared a gradient at Fr and Po with measurement, so the known error doesn't cover it.", "The gradients are those of the magnetic state, whose order, uneven filling of the orbitals or slight distortion can give a site a gradient or an asymmetry that the structure's symmetry forbids. Where it makes a site's atoms differ, the largest is given. An NQR line leaves out the hyperfine field of that order, which would split it.", "The remaining notes are on the crystal's structure and ground state.", "Nearly all the compounds of Fr and Po from which the hull is built are copies of like elements' compounds, so a missing competing phase is likelier than usual.", "Without spin–orbit coupling, the gap in r²SCAN+rVV10 of a compound of Pb, Bi or Po can be far wider than the real one, as it is in PbTe and Bi₂Te₃.", "With spin–orbit coupling a gap in r²SCAN+rVV10 is usually too narrow, so it needn't be nearer the real one than the gap without.", "r²SCAN+rVV10 can choose the wrong magnetic order, or give one to a crystal that really has none."], "structure": {"cell": {"a": 4.643, "c": 27.634}, "sites": [["Fr", "3a", 0, 0, 0], ["Gd", "3b", 0, 0, 0.5], ["Po", "6c", 0, 0, 0.2305]], "relaxed_in": "r²SCAN+rVV10", "starting_structure": "a guess, made by putting other elements into another crystal's structure, with its cell estimated from like compounds, by learned potentials and a fit to DFT's volumes"}, "values": {"sites": {"Fr": {"Vzz_1e21_V_per_m2": -24.0, "asymmetry": 0.0}, "Gd": {"Vzz_1e21_V_per_m2": 0.7, "asymmetry": 0.11, "Vzz_axis": "along c", "isotope": "155Gd", "quadrupole_coupling_size_MHz": 21.6, "highest_NQR_line_MHz": 10.8}, "Po": {"Vzz_1e21_V_per_m2": 0.37, "asymmetry": 0.22}}}, "ground_state": {"method": "r²SCAN+rVV10", "program": "dft", "energy_above_hull_meV_per_atom": 0, "magnetic_order": "antiferromagnetic"}, "run_times": {"this_property": ["r²SCAN+rVV10 single point with electric field gradients (8 atoms, 128 k-points, spin-polarised): 31 s on 16 vCPUs (Intel Xeon)."]}}